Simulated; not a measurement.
{"formula": "Na2Mn2CrO6", "space_group": "C2", "property": "magnetic ordering temperature, exchange couplings and magnons", "method": {"name": "r²SCAN+U (U = 1.7 eV on Mn and 1 eV on Cr) fit to collinear orders' energies, with a classical Monte Carlo", "program": "The DFT code and UppASD 6.0.2", "known_error": "On oxides and fluorides with a U it was mostly too low, and came within a quarter of the measured ordering temperature for 7 of 9 in our first test but only 1 of 11 in a second, where it gave 0.1 to 2 times the measured one, and it was far too high for a ferromagnetic iodide."}, "notes": ["These values belong to the calculated collinear order, which may well not be the real one, and another order would have others.", "The couplings are from the energies of collinear orders, with the relaxed crystal held. 14 runs were made, in cells of up to 22 atoms. The k-meshes have 45 to 84 points.", "The model leaves out anisotropy, which can hold a collinear order against a small gain.", "The Curie–Weiss temperature is much rougher than an ordering temperature, and can have the wrong sign where couplings compete.", "A coupling's neighbours are the number of such pairs that an atom of its first site has, on average.", "With a U the couplings and magnons may still be too strong. Classical spins order too low, which can hide that in the temperature.", "An element's sites are numbered as they come in the structure.", "The remaining notes are on the crystal's structure and ground state.", "In our tests on oxides, the gap in r²SCAN with a U missed measured ones by 0.5 eV on average, and was about as often too wide as too narrow.", "r²SCAN+U can choose the wrong magnetic order, or give one to a crystal that really has none.", "With a U, an order of the d orbitals can distort a crystal far more than it really does."], "caution": "Some of these results are doubtful; see the notes after them.", "structure": {"cell": {"a": 5.18, "b": 8.678, "c": 5.741, "beta": 108.85}, "sites": [["Na", "2a", 0, 0, 0], ["Na", "2a", 0, 0.3377, 0], ["Mn", "2b", 0, 0.5002, 0.5], ["Mn", "2b", 0, 0.8314, 0.5], ["Cr", "2b", 0, 0.1698, 0.5], ["O", "4c", 0.206, 0.3436, 0.6983], ["O", "4c", 0.2299, 0.6655, 0.6845], ["O", "4c", 0.2355, 0.9974, 0.6819]], "relaxed_in": "r²SCAN+U (U = 1.7 eV on Mn and 1 eV on Cr)", "starting_structure": "a calculated one from the Alexandria database"}, "values": {"curie_temperature_K": null, "mean_field_temperature_K": null, "curie_weiss_temperature_K": 23, "model_keeps_the_order": false, "magnon_bandwidth_meV": null, "mean_spins_with_what_they_induce_μB": {"Mn1": 3.0, "Mn2": 4.0, "Cr": 3.0}, "chief_couplings": [{"pair": "Mn1–Cr", "distance_Å": 2.87, "neighbours": 1, "spins": "parallel", "J_meV": 6.4}, {"pair": "Mn1–Cr", "distance_Å": 2.98, "neighbours": 2, "spins": "parallel", "J_meV": 8.2}, {"pair": "Mn1–Mn2", "distance_Å": 2.87, "neighbours": 1, "spins": "opposed", "J_meV": -9.6}, {"pair": "Mn1–Mn2", "distance_Å": 2.98, "neighbours": 2, "spins": "opposed", "J_meV": 6.6}, {"pair": "Mn2–Cr", "distance_Å": 2.94, "neighbours": 1, "spins": "opposed", "J_meV": -15.1}, {"pair": "Mn2–Cr", "distance_Å": 2.94, "neighbours": 2, "spins": "opposed", "J_meV": 0.7}, {"pair": "Mn1–Mn1", "distance_Å": 5.05, "neighbours": 4, "spins": "parallel", "J_meV": 1.0}]}, "ground_state": {"method": "r²SCAN+U", "program": "dft", "energy_above_hull_meV_per_atom": 17, "magnetic_order": "ferrimagnetic"}, "notes_on_the_results": {"notes": ["They are fitted to E = −Σ J e·e over pairs of unit vectors, so a positive J favours parallel spins. There are 8 couplings, out to 5.7 Å, which take in those of longer bonds. Of the couplings, 1 is too small to tell from none, and taken as none. The fit has no separate term for 5 bonds within that reach, the shortest at 5.05 Å, so their couplings are either missing or taken in by others. The fit misses the energies by 0.04 meV per spin, where those energies span 29 meV per spin.", "All of one atom's couplings add up to: Mn1 +23.2, Mn2 +10.1, Cr +36.5 meV. In such a sum each counts as positive where it favours this order. In the model, parallel spins lie 6.7 meV per spin above this order, with the structure held.", "Cooled in UppASD, the model ends in a spiral or canted state, 0.87 meV per spin below this order. That gain is 7.0% of the cooled state's energy. In that state the Mn2–Cr pairs at 2.94 Å that are opposed in this order have a mean cosine of −0.37, and the Mn1–Mn2 pairs at 2.98 Å that are opposed in this order have a mean cosine of +0.04.", "In a classical Monte Carlo (UppASD) the cooled state orders at 29 K, against 103 K in mean field. Since that state isn't the collinear order that was calculated, neither of its temperatures is given as a value. In one direction its order has next to no stiffness, since its layers or chains are hardly coupled or since couplings cancel, and a lone layer or chain of such spins never quite orders. So the Monte Carlo's figure is only an estimate: the temperature at which the order spreads across the finite sample that was simulated, or across one of its layers. Whether and where the real crystal orders would depend on its anisotropy and on quantum fluctuations, which are left out. In a ferrimagnet the Curie–Weiss temperature describes only the susceptibility far above the transition, and says little about the transition itself.", "With the same couplings, quantum spins that all had one S would have mean-field and Curie–Weiss temperatures (S + 1)/S times as large as these classical ones. But the model's moments differ in size, and if the real spins do too, no such factor holds.", "The remaining notes are on the crystal's structure and ground state.", "The crystal's relaxation began in space group C2/m with 11 atoms in the primitive cell, and didn't keep that symmetry.", "Against the structure on which the magnetic orders were first compared, the lowest one's relaxation shifts atoms by up to 0.11 Å."]}, "run_times": {"this_property": ["r²SCAN+U single point, 14 runs (spin-polarised): from 24 s (11 atoms, 84 k-points) to 73 s (22 atoms, 48 k-points) on 4 vCPUs (Intel Xeon), summing to 10 min.", "UppASD, classical Heisenberg Monte Carlo temperature scan with the model's ground state (3 spins and 11 couplings per cell, supercells of some thousands of spins): 2.0 min on 16 vCPUs (AMD EPYC).", "Together these used 73 vCPU-minutes."]}}